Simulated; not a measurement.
{"property": "how strain changes a hop's barrier", "host": "α-quartz", "formula": "SiO2", "defect": "an interstitial Ga", "symbol": "Ga_i", "method": "Plane-wave PAW DFT, in a supercell of 144 sites with one k-point away from Γ, Gaussian smearing of 0.01 eV and no symmetry, at 0 K and without vibrations, dispersion or spin–orbit coupling. The starts are the lowest form and the highest saddle of the lowest path for long-range travel that a search with elastic bands had found in r²SCAN, without strain and with an older build. r²SCAN relaxed the atoms to 0.005 eV/Å without strain, and to 0.01 at each strain of the series. The saddle, to twice those forces, came from a minimum-mode search that tested its curvature and order once but not its ends, and was mostly followed by relaxations across that mode and our own Newton steps along it. HSE06 and PBEsol each moved the atoms again, without strain. Each method has its own lattice and elastic constants, and its cutoff's middle is 570 eV in r²SCAN, 510 eV in HSE06 and 510 eV in PBEsol. Each relaxed cell was searched for lower electronic states. A strained one starts from the unstrained structure and magnetic order, so another form may come lower under strain. Dipoles come from the stress less the perfect supercell's, averaged over the defect's own symmetry. Charged formation energies have Kumagai and Oba's correction, with r²SCAN's static permittivity and its slope in the strain. Their dipoles take the band edge's own slope, in place of the program's estimated offset. A barrier is a plain difference of energies.", "known_error": "This kind missed its check against measurements. The main methods missed five measured migration volumes, all small, by 93% of their mean size on average. Only one was in a host with a gap, germanium, where r²SCAN has the right sign but over twice the size. No saddle's anisotropy was checked. A migration volume can depend on the supercell's size, mostly in oxides and Ge. In r²SCAN a larger supercell changed 13 of 77 migration volumes by over 10% and 0.5 Å³, with a median of 19% among those. Ten of them were among the 32 in oxides, and two among the five in Ge.", "definitions": "Strain and stress are positive in tension. The conventional cell's a lies along x and its b in the plane of x and y, and tensors are listed as xx, yy, zz, yz, xz and xy. The elastic dipole is minus the formation energy's slope in the strain, with the atoms' chemical potentials fixed. The relaxation volume is that energy's slope in the pressure, where 1 Å³ is 6.24 meV/GPa. It's the crystal's change of volume at a fixed number of sites. An atom's listed neighbours are only its nearest, and may leave out bonds that are over about a tenth longer. A charged defect's values depend on where its electrons go, and have the Fermi level tied to the valence band's top unless they name the conduction band. Where a strain splits either edge, dipoles and slopes take its mean. The barrier is the saddle's energy over the lowest form's, which needn't lie beside it, and leaves out the defect's formation. The migration dipole is the saddle's less the mean over the lowest form's orientations, and a positive migration volume means that pressure raises the barrier. Under biaxial strain the crystal is a film on the named plane with a free face, and under uniaxial stress a bar along the named direction with free sides, both by linear elasticity. Slopes are for the printed orientation under each equivalent plane or direction. The series takes at each sign the one that lowers the energy most, as if the defect could turn, and does so for the form and the saddle separately, so it gives the easiest copy of this hop, which needn't be enough for long-range travel. The barrier's slopes hold only while a strain splits the lowest form's orientations by less than kT.", "notes": ["In this host relaxation volumes, and the slopes that follow from them, can depend on the supercell's size. In r²SCAN a larger supercell changed 5 of 14 tested states' relaxation volumes in this host by 12 to 26%.", "The search for this path had a higher r²SCAN barrier in a larger supercell, so the barrier here, and any rate from it, probably depends on the cell's size.", "This charge needn't be the stable one at a given Fermi level.", "Without strain, one such path runs only along one line, or any equivalent one, and the search found none as low that spreads further."], "host_crystal": {"space_group": "P3_221", "a_b_c_Å": {"r²SCAN": [4.919, 4.919, 5.416], "HSE06": [4.982, 4.982, 5.467], "PBEsol": [4.949, 4.949, 5.441]}, "volume_per_atom_Å3": {"r²SCAN": 12.61, "HSE06": 13.06, "PBEsol": 12.82}, "bulk_modulus_GPa": {"r²SCAN": 38, "HSE06": 32, "PBEsol": 31}, "elastic_constants_in_r²SCAN_GPa": {"C11": 86, "C12": 9, "C13": 12, "C14": 18, "C24": -18, "C33": 106, "C44": 59, "C56": 18, "C66": 39}, "band_gap_eV": {"r²SCAN": 6.61, "HSE06": 7.7, "PBEsol": 5.73}, "gap_under_pressure_meV_per_GPa": {"r²SCAN": 93.1, "HSE06": 105.0, "PBEsol": 78.1}}, "lowest_form": {"charge": 1, "net_spin_μB": 0, "structure_in_r²SCAN": {"point_group_within_0.1_Å": "1", "in_words": "One Ga lies between the sites, with 4 O at 2.32 to 2.55 Å and 1 O at 2.72 Å. One O has 2 Si at 1.64 to 1.65 Å, and lies 0.47 Å from a site of O, which in the perfect crystal has 2 neighbours at a mean 1.61 Å. The host's other largest moves are O by 0.68 Å, O by 0.53 Å, Si by 0.46 Å and O by 0.45 Å.", "nearest_atoms_Å": ["O -0.05 1.14 0.28", "Ga 0.05 -1.14 -0.28", "Si -1.49 1.17 1.07", "Si 1.11 1.57 -0.81", "O -0.34 -3.38 0.15", "O -2.04 -1.94 -1.25", "O 1.24 0.39 -1.93", "O -1.78 -0.35 1.57", "Si -1.72 -3.46 -0.71", "O -2.84 -3.95 0.30", "O 0.73 -4.87 2.00"]}, "Bader_charges_and_volumes_in_r²SCAN": "Ga +0.83 e and 17.9 Å³; O -1.68 e and 15.5 Å³; the perfect host's O -1.68 e and 17.6 Å³; the perfect host's Si +3.37 e and 2.7 Å³", "elastic_dipole_eV": {"r²SCAN": [7.1, 9.0, 4.9, -2.7, -1.3, 1.3], "HSE06": [5.7, 7.9, 3.9, -3.2, -1.3, 1.2], "PBEsol": [5.4, 7.4, 3.9, -2.7, -0.9, 0.9]}, "relaxation_volume_Å3": {"r²SCAN": 30.2, "HSE06": 30.0, "PBEsol": 29.5}, "relaxation_volume_with_the_Fermi_level_at_the_conduction_band_Å3": {"r²SCAN": 45.1, "HSE06": 46.8, "PBEsol": 42.1}}, "saddle": {"charge": 1, "net_spin_μB": 0, "structure_in_r²SCAN": {"point_group_within_0.1_Å": "1", "in_words": "One Ga lies between the sites, with 2 O at 2.26 to 2.31 Å and 2 O at 2.47 to 2.51 Å. One O has 2 Si at 1.64 to 1.66 Å, and lies 0.51 Å from a site of O, which in the perfect crystal has 2 neighbours at a mean 1.61 Å. The host's other largest moves are Si by 0.54 Å, O by 0.47 Å, O by 0.46 Å and O by 0.45 Å.", "nearest_atoms_Å": ["O -0.95 -0.55 -0.27", "Ga 0.95 0.55 0.27", "Si -0.43 -1.96 0.38", "Si -1.76 0.39 -1.37", "O 1.03 -1.63 1.04", "O 2.73 1.94 -0.73", "O 1.41 2.68 1.51", "O -1.39 -2.40 1.57"]}, "Bader_charges_and_volumes_in_r²SCAN": "Ga +0.83 e and 18.5 Å³; O -1.68 e and 15.2 Å³", "elastic_dipole_eV": {"r²SCAN": [7.2, 9.3, 4.8, 0.7, -2.0, 3.3], "HSE06": [6.1, 7.7, 3.8, 0.3, -1.7, 2.4], "PBEsol": [5.8, 7.6, 3.7, 0.5, -1.7, 3.0]}, "relaxation_volume_Å3": {"r²SCAN": 30.6, "HSE06": 30.1, "PBEsol": 30.3}, "relaxation_volume_with_the_Fermi_level_at_the_conduction_band_Å3": {"r²SCAN": 45.5, "HSE06": 46.9, "PBEsol": 42.8}}, "hop": {"largest_moves_between_its_ends": "Ga by (0.8, -0.5, 1.8) Å", "barrier_eV": {"r²SCAN": 0.04, "HSE06": 0.04, "PBEsol": 0.05}, "migration_dipole_eV": {"r²SCAN": [-0.9, 1.2, -0.1, 0.7, -2.0, 3.3], "HSE06": [-0.7, 0.9, -0.2, 0.3, -1.7, 2.4], "PBEsol": [-0.6, 1.2, -0.2, 0.5, -1.7, 3.0]}, "migration_volume_Å3": {"r²SCAN": 0.4, "HSE06": 0.2, "PBEsol": 0.8}, "slopes_of_the_barrier": {"meV_per_%_of_biaxial_strain": {"(0 0 1)": {"r²SCAN": -4, "HSE06": -3, "PBEsol": -6}}, "meV_per_%_of_strain_under_uniaxial_stress": {"[1 0 0]": {"r²SCAN": 13, "HSE06": 8, "PBEsol": 10}, "[1 1 0]": {"r²SCAN": -49, "HSE06": -34, "PBEsol": -44}, "[0 1 0]": {"r²SCAN": 31, "HSE06": 22, "PBEsol": 26}}}, "classical_rates_with_an_assumed_prefactor_of_1e13_per_s": {"at_400_°C": "A method's barrier is under 3 kT, so such a rate doesn't apply."}}, "agreement_of_the_methods": "Each of the defect's volumes and slopes has 3 methods. Of the 8 that aren't close to zero, they agree on every sign, and their range is a median 20% of the largest size.", "series_in_r²SCAN": {"hydrostatic_pressure": {"volume_change_%": [-1.5, 0.0, 1.5], "pressure_GPa": [0.59, 0.0, -0.55], "lowest_form": {"mean_distance_from_Ga_to_its_4_nearest_O_Å": [2.407, 2.412, 2.415]}, "saddle": {"mean_distance_from_Ga_to_its_4_nearest_O_Å": [2.38, 2.389, 2.397]}, "barrier_eV": [0.041, 0.039, 0.038]}, "biaxial_strain_on_(0 0 1)": {"strain_%": [-2.0, -1.0, 0.0, 1.0, 2.0], "stress_GPa": [-2.01, -0.96, 0.0, 0.89, 1.7], "volume_change_per_unit_strain": 1.77, "lowest_form": {"mean_distance_from_Ga_to_its_4_nearest_O_Å": [2.402, 2.406, 2.412, 2.416, 2.42]}, "saddle": {"mean_distance_from_Ga_to_its_4_nearest_O_Å": [2.365, 2.377, 2.389, 2.401, 2.41]}, "barrier_eV": [0.05, 0.044, 0.039, 0.036, 0.035]}, "uniaxial_stress_along_[1 0 0]_unless_another_is_named": {"strain_%": [-1.0, 0.0, 1.0], "stress_GPa": [-0.77, 0.0, 0.77], "volume_change_per_unit_strain": 0.74, "lowest_form": {"direction": ["[0 1 0]", null, "[1 1 0]"], "mean_distance_from_Ga_to_its_4_nearest_O_Å": [2.4, 2.412, 2.407]}, "saddle": {"direction": ["[0 1 0]", null, "[1 1 0]"], "mean_distance_from_Ga_to_its_4_nearest_O_Å": [2.388, 2.389, 2.396]}, "barrier_eV": [0.023, 0.039, 0.016]}}, "run_times": ["r²SCAN relaxation and search for lower states of the perfect supercell, in the DFT code (144 atoms): 97 s on 8 vCPUs (AMD EPYC).", "r²SCAN relaxation and search for lower states, in the DFT code (145 atoms): 106 s on 8 vCPUs (AMD EPYC).", "r²SCAN relaxations and searches for lower states under strain of the perfect supercell, in the DFT code, 4 runs (144 atoms): 147 to 279 s each on 8 vCPUs (AMD EPYC).", "r²SCAN relaxations and searches for lower states under strain, in the DFT code (145 atoms): 773 s on 8 vCPUs (AMD EPYC).", "r²SCAN saddle search and search for lower states, in the DFT code (145 atoms): 407 s on 8 vCPUs (AMD EPYC).", "r²SCAN saddle searches and searches for lower states under strain, in the DFT code (145 atoms): 1,043 s on 8 vCPUs (AMD EPYC).", "HSE06 relaxation and search for lower states of the perfect supercell, in the DFT code (144 atoms): 24 s on one H200.", "HSE06 relaxation and search for lower states, in the DFT code (145 atoms): 22 s on one H200.", "HSE06 saddle search and search for lower states, in the DFT code (145 atoms): 22 s on one H100.", "PBEsol relaxation and search for lower states of the perfect supercell, in the DFT code (144 atoms): 44 s on 8 vCPUs (AMD EPYC).", "PBEsol relaxation and search for lower states, in the DFT code (145 atoms): 84 s on 8 vCPUs (AMD EPYC).", "PBEsol saddle search and search for lower states, in the DFT code (145 atoms): 80 s on 8 vCPUs (AMD EPYC)."]}